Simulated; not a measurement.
{"material": "amorphous BLaO₃ on GaN", "family": "amorphous insulators on GaN and silicon carbide", "design": {"channel": "GaN", "host": "La", "guest": "B", "share": 0.5, "nitrogen": 0}, "what": "one cell of amorphous BLaO₃", "formula": "La21B21O63", "method": "Quenched from the melt with the learned potential PET-MAD, which also gave the vibrations, and relaxed with its cell in r²SCAN (our DFT code). The gap with vibrations is from one snapshot, so its difference from the gap at rest is noisy. A gap is at Γ. It passes over one filled level for every 20 anions, and up to as many empty ones that are spread over fewer than ten atoms. The optical permittivity is from r²SCAN in VASP.", "check_against_measurements": {"summary": "Barriers for holes were compared with 18 photoemission values from three groups, mostly of simple oxides on GaN. A change of insulator within one group's values was 0.63 eV off, against 1.03 eV for predicting no change, but among the metal oxides alone it was hardly better than predicting no change. Barriers for electrons failed the same check (1.6 eV off, no better than no change), and oxynitrides, the interface's own dipole and the other properties are unchecked.", "properties": {"barrier for holes": {"bar": "missed, with an error in a change of 0.63 eV, where 0.5 was allowed and predicting no change gives 1.03", "least_change_taken_as_resolved": "0.65 eV"}}, "failed": {"barrier for electrons": "an error in a change of 1.63 eV, against a bar of 0.50 and 1.60 for predicting no change"}}, "known_limit": "Against 12 measured cases on GaN and SiC, ten of this method's conduction edges were within about 0.8 eV, as often high as low. MgO's was about 3 eV too low, and that of an oxide of Al and Ti 1.5 eV too high. So a change in the barrier for electrons between insulators was no better than predicting none.", "caveats": ["By our own rule, a cell is partly crystallised if its cations' strongest Bragg peak is over half a perfect crystal's. Glassy ones have 0.15 to 0.4 of it, and some lie between.", "The hybrid's gaps of these glasses can miss those of real films by about 2 eV either way. Silica's is 9.9 eV against a measured 8.9 (Afanas'ev and Stesmans, 2000), and MgO's barriers on GaN are 2.3 eV for holes and 0.1 for electrons, against a measured 1.2 and 2.8 (Supardan and colleagues, 2019)."], "quench_ps": 13.8, "partly_crystallised": false, "density_g_cm3": 4.913, "optical_permittivity_zz": 3.445, "gap_ev": {"r2scan": 4.574, "hse06": 5.793, "dielectric_dependent_pbe0": 6.937, "dielectric_dependent_pbe0_with_vibrations": 6.801}, "cations": {"B": {"anions_around": 3.048, "median_bond_angstrom": 1.38}, "La": {"anions_around": 7.905, "median_bond_angstrom": 2.547}}, "largest_force_left_ev_angstrom": 0.038, "structure_from_learned_potential": {"lattice_angstrom": [[11.305, 0.0, 0.0], [0.0, 11.305, 0.0], [0.0, 0.0, 11.305]], "sites_fractional": [["O", 0.2928, 0.8377, 0.5283], ["B", 0.9442, 0.7026, 0.7561], ["La", 0.2563, 0.5876, 0.1891], ["La", 0.6319, 0.5571, 0.9311], ["B", 0.7411, 0.1754, 0.5907], ["B", 0.2713, 0.9425, 0.4723], ["O", 0.8357, 0.8167, 0.0335], ["O", 0.9415, 0.2192, 0.8529], ["O", 0.9543, 0.1192, 0.2384], ["O", 0.6565, 0.816, 0.687], ["O", 0.8224, 0.3738, 0.2194], ["O", 0.2351, 0.5529, 0.8239], ["La", 0.0879, 0.7629, 0.4904], ["La", 0.4066, 0.9961, 0.8673], ["O", 0.7352, 0.8348, 0.4583], ["La", 0.197, 0.441, 0.4731], ["B", 0.7426, 0.352, 0.1277], ["La", 0.7097, 0.6416, 0.5483], ["B", 0.5453, 0.4679, 0.658], ["B", 0.6068, 0.799, 0.7954], ["O", 0.3495, 0.5823, 0.4792], ["O", 0.5583, 0.3572, 0.9079], ["O", 0.7927, 0.5019, 0.8069], ["O", 0.4671, 0.6061, 0.3062], ["O", 0.2866, 0.3912, 0.2643], ["B", 0.8727, 0.7016, 0.0631], ["La", 0.673, 0.3604, 0.3722], ["O", 0.3136, 0.1618, 0.9535], ["O", 0.2919, 0.7989, 0.2322], ["La", 0.0071, 0.1249, 0.4483], ["O", 0.156, 0.2544, 0.3568], ["O", 0.5511, 0.1855, 0.3998], ["La", 0.5455, 0.9198, 0.5066], ["O", 0.0541, 0.448, 0.7571], ["O", 0.0398, 0.6483, 0.8095], ["La", 0.35, 0.6947, 0.6857], ["O", 0.1398, 0.9782, 0.0854], ["B", 0.4442, 0.6318, 0.4258], ["La", 0.4444, 0.1834, 0.5913], ["O", 0.9196, 0.9328, 0.4572], ["O", 0.9403, 0.1193, 0.6644], ["O", 0.4477, 0.1483, 0.2195], ["O", 0.8078, 0.6014, 0.0457], ["La", 0.4173, 0.2951, 0.0733], ["B", 0.849, 0.8409, 0.4212], ["O", 0.8922, 0.7826, 0.8336], ["O", 0.5754, 0.0343, 0.9762], ["O", 0.1197, 0.1965, 0.746], ["O", 0.2638, 0.2861, 0.619], ["B", 0.5162, 0.3075, 0.808], ["La", 0.8478, 0.9302, 0.6696], ["O", 0.0828, 0.9841, 0.8426], ["O", 0.1053, 0.578, 0.3452], ["O", 0.3568, 0.0249, 0.4451], ["La", 0.6151, 0.9026, 0.1154], ["B", 0.2452, 0.5128, 0.9411], ["O", 0.0617, 0.2982, 0.5706], ["B", 0.5244, 0.1112, 0.306], ["La", 0.0945, 0.8149, 0.9758], ["O", 0.4005, 0.9037, 0.0857], ["O", 0.2313, 0.8503, 0.7877], ["O", 0.6236, 0.3527, 0.1559], ["B", 0.5813, 0.6271, 0.2507], ["O", 0.2786, 0.7358, 0.0345], ["O", 0.7947, 0.9612, 0.8767], ["O", 0.2148, 0.2263, 0.1567], ["O", 0.7262, 0.2458, 0.6896], ["O", 0.9107, 0.6992, 0.6409], ["O", 0.7698, 0.0777, 0.1214], ["O", 0.6763, 0.5872, 0.3149], ["B", 0.7985, 0.841, 0.9087], ["La", 0.9445, 0.4594, 0.9372], ["B", 0.2159, 0.2908, 0.2588], ["La", 0.8769, 0.3875, 0.6437], ["O", 0.8026, 0.2259, 0.4943], ["O", 0.3519, 0.49, 0.9954], ["O", 0.7852, 0.3331, 0.0161], ["O", 0.5813, 0.68, 0.1437], ["O", 0.484, 0.3723, 0.7071], ["O", 0.595, 0.4515, 0.5498], ["O", 0.5514, 0.5721, 0.7171], ["O", 0.1614, 0.962, 0.4187], ["O", 0.9829, 0.687, 0.1109], ["B", 0.1506, 0.2637, 0.6487], ["B", 0.1196, 0.5555, 0.7493], ["B", 0.3277, 0.8114, 0.1161], ["La", 0.7162, 0.1589, 0.898], ["O", 0.5144, 0.7073, 0.4892], ["O", 0.9029, 0.7435, 0.3741], ["O", 0.4437, 0.0034, 0.666], ["O", 0.5084, 0.189, 0.797], ["O", 0.6814, 0.7799, 0.8951], ["O", 0.1563, 0.597, 0.6323], ["B", 0.1321, 0.9141, 0.754], ["B", 0.8613, 0.0985, 0.1811], ["O", 0.0707, 0.8954, 0.6527], ["O", 0.5678, 0.9969, 0.3017], ["B", 0.9959, 0.1718, 0.7556], ["La", 0.1197, 0.1479, 0.9799], ["La", 0.9035, 0.5601, 0.2814], ["La", 0.2758, 0.0213, 0.2337], ["O", 0.8367, 0.4859, 0.4684], ["O", 0.6946, 0.0638, 0.5889], ["O", 0.4897, 0.7906, 0.8183], ["O", 0.1448, 0.5004, 0.0107]]}, "structure_after_r2scan": {"lattice_angstrom": [[11.735, -0.1, 0.134], [-0.1, 11.17, -0.116], [0.134, -0.116, 10.71]], "sites_fractional": [["O", 0.3009, 0.8395, 0.5445], ["B", 0.9374, 0.6969, 0.7593], ["La", 0.2834, 0.5707, 0.222], ["La", 0.658, 0.5634, 0.9209], ["B", 0.7538, 0.1636, 0.5503], ["B", 0.287, 0.9489, 0.4919], ["O", 0.8027, 0.8168, 0.0434], ["O", 0.9816, 0.2385, 0.9234], ["O", 0.9417, 0.1014, 0.1807], ["O", 0.6898, 0.8205, 0.6656], ["O", 0.8216, 0.3691, 0.1608], ["O", 0.2011, 0.5345, 0.8505], ["La", 0.0949, 0.7693, 0.4868], ["La", 0.4013, 0.0018, 0.8626], ["O", 0.7436, 0.843, 0.4068], ["La", 0.1865, 0.4405, 0.509], ["B", 0.7262, 0.352, 0.0877], ["La", 0.7274, 0.6444, 0.5175], ["B", 0.5449, 0.4888, 0.6361], ["B", 0.6186, 0.8089, 0.7665], ["O", 0.3559, 0.5786, 0.4706], ["O", 0.4871, 0.4577, 0.9129], ["O", 0.814, 0.4955, 0.7792], ["O", 0.4869, 0.5868, 0.3], ["O", 0.2676, 0.3672, 0.3019], ["B", 0.8646, 0.7165, 0.0786], ["La", 0.6887, 0.3507, 0.3524], ["O", 0.3108, 0.1256, 0.0175], ["O", 0.337, 0.7842, 0.2344], ["La", 0.0221, 0.1129, 0.3916], ["O", 0.0663, 0.3419, 0.327], ["O", 0.5844, 0.1583, 0.4139], ["La", 0.5741, 0.932, 0.5152], ["O", 0.0574, 0.4482, 0.7126], ["O", 0.0254, 0.6391, 0.8175], ["La", 0.3587, 0.6942, 0.6809], ["O", 0.1579, 0.9375, 0.1209], ["B", 0.4568, 0.6251, 0.4226], ["La", 0.4565, 0.2199, 0.5884], ["O", 0.9358, 0.921, 0.4422], ["O", 0.9067, 0.162, 0.7342], ["O", 0.4582, 0.1751, 0.2444], ["O", 0.8319, 0.6013, 0.0468], ["La", 0.426, 0.2895, 0.0643], ["B", 0.8588, 0.8313, 0.4037], ["O", 0.8754, 0.7711, 0.8405], ["O", 0.561, 0.0577, 0.9669], ["O", 0.1123, 0.1801, 0.7663], ["O", 0.2596, 0.2573, 0.6275], ["B", 0.464, 0.384, 0.8162], ["La", 0.8866, 0.9399, 0.6849], ["O", 0.0665, 0.9503, 0.8743], ["O", 0.1241, 0.5919, 0.3593], ["O", 0.3731, 0.0332, 0.486], ["La", 0.6152, 0.9055, 0.1017], ["B", 0.1944, 0.4982, 0.9749], ["O", 0.0719, 0.2441, 0.5601], ["B", 0.5291, 0.1091, 0.3126], ["La", 0.1156, 0.7728, 0.0001], ["O", 0.4162, 0.8797, 0.0556], ["O", 0.2367, 0.8568, 0.8044], ["O", 0.6188, 0.3574, 0.1428], ["B", 0.5963, 0.6146, 0.2382], ["O", 0.3027, 0.6986, 0.0355], ["O", 0.7835, 0.9608, 0.8802], ["O", 0.1733, 0.1809, 0.2418], ["O", 0.7, 0.2547, 0.6193], ["O", 0.9268, 0.7091, 0.6355], ["O", 0.7295, 0.0971, 0.1551], ["O", 0.6882, 0.576, 0.3002], ["B", 0.7859, 0.8378, 0.9094], ["La", 0.934, 0.445, 0.9331], ["B", 0.1698, 0.2995, 0.2837], ["La", 0.8867, 0.3682, 0.6188], ["O", 0.8303, 0.199, 0.4566], ["O", 0.2735, 0.431, 0.031], ["O", 0.7367, 0.3414, 0.9594], ["O", 0.5934, 0.6709, 0.128], ["O", 0.449, 0.4272, 0.6926], ["O", 0.5803, 0.4493, 0.5222], ["O", 0.5886, 0.5831, 0.7007], ["O", 0.189, 0.9675, 0.4225], ["O", 0.9613, 0.7331, 0.1423], ["B", 0.1501, 0.2243, 0.6514], ["B", 0.1131, 0.5576, 0.753], ["B", 0.3554, 0.785, 0.1069], ["La", 0.6836, 0.1464, 0.8295], ["O", 0.5195, 0.7085, 0.4869], ["O", 0.9029, 0.7177, 0.3885], ["O", 0.5242, 0.0667, 0.6943], ["O", 0.4634, 0.263, 0.8271], ["O", 0.6663, 0.7838, 0.8829], ["O", 0.1695, 0.6167, 0.6469], ["B", 0.1343, 0.9091, 0.7748], ["B", 0.8351, 0.1011, 0.1656], ["O", 0.0901, 0.9124, 0.659], ["O", 0.5339, 0.9863, 0.2908], ["B", 0.9966, 0.1918, 0.8059], ["La", 0.1136, 0.1095, 0.0264], ["La", 0.942, 0.5404, 0.2643], ["La", 0.3156, 0.0063, 0.233], ["O", 0.8404, 0.4697, 0.4467], ["O", 0.7416, 0.0493, 0.591], ["O", 0.5037, 0.8236, 0.7617], ["O", 0.1016, 0.5363, 0.0509]]}, "run_times": ["r²SCAN and HSE06 on the channel's crystal in our DFT code (4 atoms): 11 s on 16 vCPUs (Intel Xeon).", "melt, quench and vibrations of the glass with PET-MAD, 6 runs (105 atoms): 2,543 to 3,599 s each on 4 vCPUs (AMD EPYC).", "r²SCAN relaxation of the glass in our DFT code, 6 runs (105 atoms): 509 to 1,582 s each on 16 vCPUs (AMD EPYC, Intel Xeon).", "levels of the glass in our DFT code, once with HSE06 and twice with dielectric-dependent PBE0, 6 runs (105 atoms): 310 to 677 s each on 16 vCPUs (AMD EPYC, Intel Xeon).", "melt and quench of the insulator on the channel with PET-MAD, 10 runs (292 atoms): 1,561 to 2,858 s each on 16 vCPUs (AMD EPYC).", "r²SCAN relaxation of the stack in our DFT code, 10 runs (382 atoms): 406 to 1,367 s each on 16 vCPUs (AMD EPYC, Intel Xeon)."]}